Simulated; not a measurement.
{"material": "amorphous Nb₄₁Ti₃₈Ta₂₁ oxide", "family": "optical oxide films and glasses", "design": {"base": "Nb", "second": "Ti", "second_percent": 38, "third": "Ta", "third_percent": 21, "fourth": null, "fourth_percent": 0}, "nominal_atomic_percent": {"Nb": 12.39, "O": 69.79, "Ta": 6.34, "Ti": 11.48}, "method": "One cell of this glass, which learned potentials quenched from the melt and DFT then relaxed. One cell's values scatter about the glass's. Springs kept the hot anions from pairing. So fast a quench leaves more disorder than a real glass has, and the composition may really crystallise or unmix. VASP then calculated the cells in r²SCAN+rVV10 at one k-point, without spin. A cell counts as relaxed if no force is over 0.15 eV/Å. A learned potential proposes how the ions follow a strain or a field, and directions in which it slides are pinned. That can leave one cell's modulus a fifth too high. The moduli are Voigt's averages, an upper bound. Neighbours are counted within 1.32 times the cation's usual distance to its three nearest anions, and their means are over the cations. The mean bond length averages each kind of bond's median. The formation energy is from the elements' crystals and molecules, whose runs had their own cutoff and k-meshes, with no correction. The electrons' responses are plain r²SCAN's. The spectrum is of independent electrons on a finer mesh, with the empty bands raised by HSE06's shift. Tauc's line is fitted where α is 30,000 to 200,000 per cm, and no gap is given where it ends well below the cells' lowest transitions. The index is at 633 nm, from ε∞ in a finite field, with that spectrum's dispersion.", "check_against_measurements": {"summary": "Against measurements on dense films and bulk glasses of oxides and oxynitrides, this method's mean error, and its root-mean-square error in a change, were: density 1% low and 5% (45 cases); Young's modulus 18% low and 21% (29 cases); index 1% high and 3% (34 cases); dielectric constant κ 3% low and 37% (76 cases); Tauc gap 13% low and 23% (31 cases, and 1 with no value). Over amorphous materials of all sorts, they were 1% high and 2% for 50 bond lengths, and 1% high and 13% for 53 coordination numbers. No formation energy or thermal conductivity was compared.", "properties": {"density": {"bar": "met", "least_change_taken_as_resolved": "12%"}, "Young's modulus": {"bar": "missed, with an error in a change of 21% (23% among films), against a bar of 11% and 64% for predicting no change", "least_change_taken_as_resolved": "26%"}, "refractive index": {"bar": "missed, with an error in a change of 4.1% among films, against a bar of 3.5% and 19% for predicting no change", "least_change_taken_as_resolved": "7%"}, "dielectric constant κ": {"bar": "missed, with an error in a change of 37% (45% among films), against a bar of 15% and 90% for predicting no change", "least_change_taken_as_resolved": "57%"}, "Tauc gap": {"bar": "missed, with an error in a change of 23%, against a bar of 9% and 39% for predicting no change", "least_change_taken_as_resolved": "26%"}, "mean bond length": {"bar": "missed, with an error in a change of 2.7% among films, against a bar of 2% and 22% for predicting no change", "least_change_taken_as_resolved": "4%"}, "mean coordination number": {"bar": "missed, with an error in a change of 13% (15% among films), against a bar of 10% and 69% for predicting no change", "least_change_taken_as_resolved": "17%"}}}, "atoms_in_the_cell": {"Nb": 12, "O": 69, "Ta": 6, "Ti": 12}, "density_g_per_cm3": 4.998, "youngs_modulus_gpa": 102.624, "mean_coordination": 5.8, "mean_bond_length_angstrom": 1.969, "formation_energy_ev_per_atom": -3.041, "bulk_modulus_gpa": 79.023, "shear_modulus_gpa": 39.976, "failures": [], "structure_from_the_learned_potential": {"cubic_cell_side_angstrom": 10.861, "positions_angstrom": {"Nb": [[3.461, 2.66, 6.896], [3.433, 8.78, 9.218], [5.673, 1.837, 2.801], [10.038, 8.876, 0.604], [6.878, 6.342, 2.855], [1.281, 3.769, 0.678], [9.837, 1.396, 0.459], [9.886, 8.054, 4.4], [8.915, 3.292, 2.746], [6.764, 0.156, 0.23], [8.564, 10.401, 6.058], [5.962, 9.82, 4.318]], "O": [[4.96, 0.617, 4.045], [1.734, 9.88, 9.227], [7.257, 2.736, 3.394], [9.631, 1.446, 2.605], [8.105, 5.906, 6.043], [5.736, 3.755, 0.17], [3.036, 3.614, 0.233], [2.944, 2.801, 4.813], [9.626, 1.362, 9.501], [6.995, 0.111, 2.757], [2.041, 10.671, 4.283], [4.433, 3.216, 8.572], [9.592, 4.1, 4.225], [10.183, 10.036, 4.646], [2.643, 0.811, 2.011], [0.91, 1.898, 0.116], [10.682, 6.754, 5.543], [0.654, 7.867, 0.903], [10.301, 10.789, 7.136], [9.871, 3.369, 0.99], [9.938, 9.395, 9.6], [1.525, 5.251, 7.063], [4.974, 1.378, 6.917], [2.687, 7.468, 8.269], [7.298, 5.712, 10.128], [9.797, 5.213, 7.661], [9.628, 9.042, 2.525], [4.504, 9.778, 8.122], [7.901, 9.333, 4.345], [1.304, 3.024, 2.505], [6.02, 6.845, 1.199], [3.174, 9.351, 0.339], [2.331, 0.993, 6.651], [8.66, 10.608, 0.85], [7.826, 3.192, 6.522], [3.298, 1.118, 10.086], [3.238, 8.403, 2.838], [1.999, 2.979, 8.025], [4.593, 3.303, 3.012], [6.99, 9.686, 9.803], [3.248, 6.765, 0.974], [8.433, 7.831, 0.409], [0.239, 10.606, 0.779], [5.279, 1.372, 1.059], [10.258, 2.901, 7.212], [4.19, 4.31, 6.121], [5.699, 5.498, 3.916], [2.74, 7.144, 5.522], [8.522, 6.915, 3.599], [1.398, 9.17, 6.303], [4.998, 7.88, 10.102], [7.765, 7.548, 8.375], [4.359, 9.215, 5.134], [9.107, 8.49, 6.236], [7.791, 0.585, 7.629], [7.799, 4.819, 1.905], [5.836, 8.219, 3.169], [0.489, 1.69, 4.759], [7.828, 2.027, 0.642], [5.613, 9.718, 1.062], [5.957, 1.132, 9.525], [7.949, 3.395, 9.225], [8.458, 0.883, 4.864], [6.541, 10.036, 6.194], [0.779, 5.399, 1.63], [2.755, 5.57, 3.473], [0.921, 7.943, 3.623], [0.56, 4.474, 9.889], [0.006, 7.61, 7.999]], "Ta": [[2.571, 8.861, 4.68], [1.854, 6.77, 2.238], [6.994, 7.541, 10.073], [4.565, 8.187, 1.402], [8.662, 2.255, 8.014], [2.161, 0.224, 0.372]], "Ti": [[1.907, 1.79, 3.635], [9.079, 6.887, 7.273], [8.832, 10.669, 3.14], [4.463, 2.613, 10.197], [1.444, 6.971, 6.758], [7.416, 4.037, 0.031], [0.939, 0.292, 5.828], [5.835, 0.191, 7.854], [9.055, 4.387, 6.059], [0.607, 4.127, 8.136], [0.227, 9.413, 8.247], [3.941, 4.482, 4.324]]}}, "structure_relaxed_by_dft": {"cubic_cell_side_angstrom": 10.883, "positions_angstrom": {"Nb": [[3.486, 2.669, 6.915], [3.445, 8.807, 9.236], [5.689, 1.852, 2.803], [10.054, 8.882, 0.608], [6.9, 6.356, 2.842], [1.269, 3.775, 0.681], [9.874, 1.384, 0.469], [9.897, 8.078, 4.407], [8.941, 3.298, 2.747], [6.788, 0.175, 0.25], [8.577, 10.423, 6.058], [5.954, 9.844, 4.323]], "O": [[4.969, 0.627, 4.047], [1.738, 9.916, 9.242], [7.28, 2.753, 3.394], [9.652, 1.442, 2.611], [8.107, 5.915, 6.056], [5.752, 3.743, 0.186], [3.026, 3.62, 0.226], [2.933, 2.818, 4.836], [9.588, 1.299, 9.545], [7.006, 0.121, 2.73], [2.045, 10.709, 4.298], [4.451, 3.204, 8.601], [9.61, 4.1, 4.237], [10.202, 10.059, 4.661], [2.65, 0.798, 2.013], [0.911, 1.884, 0.081], [10.698, 6.785, 5.563], [0.656, 7.869, 0.91], [10.317, 10.811, 7.154], [9.917, 3.359, 0.994], [9.967, 9.397, 9.631], [1.524, 5.271, 7.073], [4.996, 1.385, 6.928], [2.676, 7.499, 8.293], [7.277, 5.734, 10.146], [9.825, 5.215, 7.636], [9.675, 9.067, 2.535], [4.511, 9.815, 8.143], [7.915, 9.359, 4.328], [1.303, 2.99, 2.488], [6.052, 6.885, 1.198], [3.171, 9.358, 0.329], [2.335, 1.01, 6.675], [8.685, 10.613, 0.878], [7.842, 3.18, 6.55], [3.328, 1.108, 10.112], [3.231, 8.429, 2.84], [2.024, 3.007, 8.042], [4.587, 3.295, 3.03], [7.025, 9.701, 9.846], [3.278, 6.774, 0.988], [8.452, 7.83, 0.433], [0.243, 10.618, 0.791], [5.291, 1.376, 1.058], [10.296, 2.862, 7.267], [4.201, 4.319, 6.135], [5.715, 5.504, 3.887], [2.739, 7.169, 5.533], [8.538, 6.941, 3.613], [1.393, 9.204, 6.308], [5.007, 7.906, 10.123], [7.813, 7.571, 8.406], [4.349, 9.248, 5.127], [9.092, 8.5, 6.229], [7.806, 0.577, 7.625], [7.841, 4.838, 1.893], [5.84, 8.245, 3.172], [0.488, 1.699, 4.774], [7.861, 2.038, 0.67], [5.611, 9.752, 1.053], [6.007, 1.131, 9.545], [8.014, 3.408, 9.264], [8.454, 0.881, 4.868], [6.542, 10.06, 6.186], [0.796, 5.401, 1.635], [2.755, 5.584, 3.483], [0.925, 7.962, 3.627], [0.534, 4.462, 9.901], [10.873, 7.639, 7.998]], "Ta": [[2.554, 8.879, 4.68], [1.866, 6.794, 2.237], [7.007, 7.585, 10.096], [4.575, 8.218, 1.412], [8.69, 2.242, 8.049], [2.161, 0.221, 0.371]], "Ti": [[1.914, 1.785, 3.653], [9.105, 6.903, 7.28], [8.842, 10.682, 3.126], [4.46, 2.619, 10.238], [1.445, 6.99, 6.775], [7.427, 4.068, 0.023], [0.94, 0.306, 5.852], [5.854, 0.198, 7.873], [9.045, 4.396, 6.07], [0.611, 4.125, 8.148], [0.229, 9.441, 8.272], [3.94, 4.497, 4.337]]}}, "run_times": ["melt and quench on the learned potential PET-MAD-S 1.6 (with VASP's single points, to correct its pressure), 6 runs (96 to 103 atoms): 7,765 to 8,963 s each on 4 vCPUs (AMD EPYC).", "r²SCAN+rVV10 relaxation in VASP, 6 runs (96 to 103 atoms): 558 to 3,158 s each on 16 vCPUs (AMD EPYC, Intel Xeon).", "r²SCAN response to a field in VASP, 4 runs (96 to 103 atoms): 1,750 to 3,308 s each on 16 vCPUs (AMD EPYC, Intel Xeon).", "r²SCAN+rVV10 force constants in VASP, 4 runs (96 to 103 atoms): 674 to 1,172 s each on 16 vCPUs (AMD EPYC).", "r²SCAN+rVV10 elastic constants in VASP, 6 runs (96 to 103 atoms): 904 to 1,468 s each on 16 vCPUs (AMD EPYC, Intel Xeon).", "HSE06 levels in VASP, 4 runs (96 to 103 atoms): 231 to 361 s each on 16 vCPUs (AMD EPYC, Intel Xeon).", "r²SCAN optical spectrum in VASP, 4 runs (96 to 103 atoms): 672 to 1,043 s each on 16 vCPUs (AMD EPYC, Intel Xeon)."]}